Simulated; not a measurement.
{"formula": "Ca5La", "space_group": "Amm2", "property": "magnetic ground state among collinear orders", "method": {"name": "r²SCAN", "program": "dft", "known_error": "On metals with no moment on V to Ni or in an f shell in our tests, it told rightly whether a magnet has a net moment or is an antiferromagnet in 4 of 7, gave moments to 7 of 18 that have no magnetic order, and made weak magnets' moments several times too large. Its competing phases and elements may have used any of our builds. Put on one zero, their energies agreed within 0.13 meV per atom in nine of ten, but about one magnetic run in fifty ended in another state."}, "notes": ["The moments are spins alone, and a site's is that within a sphere whose radius is about 0.4 of its atom's shortest bond.", "A label such as Ca1 counts that element's sites, in the structure's order.", "The polarisation is averaged over about 0.1 eV.", "r²SCAN can give a metal moments that are too large, or that the real one lacks, and can choose the wrong order."], "caution": "Some of these results are doubtful; see the notes after them.", "values": {"magnetic_order": "ferromagnetic", "kind_of_order_is_decided_in_this_method": true, "net_moment_μB_per_formula_unit": 0.84, "magnetisation_T": 0.039, "site_moments_μB": {"Ca1": 0.11, "Ca2": 0.06, "Ca3": 0.1, "Ca4": 0.07, "Ca5": 0.05, "La": 0.3}, "spin_polarisation_at_fermi_level_percent": 24, "list_of_orders": [{"order": "parallel spins", "energy_meV_per_magnetic_atom": 0}, {"order": "spins opposed in none of the La–La pairs at 3.87 Å, all at 6.39 Å and none at 10.44 Å", "energy_meV_per_magnetic_atom": 48}, {"order": "spins opposed in none of the La–La pairs at 3.87 Å, all at 6.39 Å and half at 10.44 Å (0.4 μB on La)", "energy_meV_per_magnetic_atom": 78}, {"order": "spins opposed in none of the La–La pairs at 3.87 Å, all at 6.39 Å and all at 10.44 Å (0.5 μB on La)", "energy_meV_per_magnetic_atom": 96}, {"order": "spins opposed in all of the La–La pairs at 3.87 Å, all at 6.39 Å and half at 10.44 Å (0.5 μB on La)", "energy_meV_per_magnetic_atom": 130}]}, "structure": {"cell": {"a": 6.39, "b": 3.874, "c": 20.517}, "sites": [["Ca", "2a", 0, 0, 0], ["Ca", "2a", 0, 0, 0.3313], ["Ca", "2a", 0, 0, 0.6649], ["Ca", "2b", 0.5, 0, 0.4423], ["Ca", "2b", 0.5, 0, 0.7736], ["La", "2b", 0.5, 0, 0.1095]], "relaxed_in": "r²SCAN", "starting_structure": "a calculated one from the Alexandria database"}, "ground_state": {"method": "r²SCAN", "program": "dft", "energy_above_hull_meV_per_atom": 22}, "notes_on_the_results": {"notes": ["By their coarse meshes of k-points, the list's energies can be several meV off.", "Another structure of this formula, one from Alexandria in space group P-6m2, lies 17 meV per atom below the crystal.", "This is the lowest state found from eight collinear starts. The list's distances and energies, per La, are from rougher runs with fewer k-points, on the structure relaxed from parallel spins. With the two compared states relaxed and with the full k-points, the best other state lies 47 meV per La higher. The list leaves out further states, from +117 up."]}}